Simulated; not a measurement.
{"formula": "C34H22N6O14Zn4", "space_group": "P-1", "property": "band gap", "method": {"name": "HSE06, without phonons or spin–orbit coupling, but for the values that name the coupling", "program": "dft", "known_error": "In our tests on crystals other than halides to which it gave 4 to 6 eV, HSE06 missed 14 measured band gaps by 0.4 eV on average, nearly always too narrow, and 28 edges of absorption by as much, either way."}, "notes": ["Coordinates of k are in the reciprocal axes of the conventional cell."], "structure": {"cell": {"a": 9.001, "b": 8.951, "c": 11.217, "alpha": 102.58, "beta": 112.89, "gamma": 99.58}, "sites": [["Zn", "2i", 0.0169, 0.3292, 0.0069], ["Zn", "2i", 0.156, 0.4304, 0.8177], ["C", "2i", 0.0217, 0.923, 0.5947], ["C", "2i", 0.0176, 0.1617, 0.2178], ["C", "2i", 0.1208, 0.7159, 0.693], ["C", "2i", 0.1395, 0.0993, 0.5032], ["C", "2i", 0.1619, 0.0208, 0.5997], ["C", "2i", 0.1795, 0.7988, 0.2842], ["C", "2i", 0.2667, 0.1911, 0.9653], ["C", "2i", 0.3335, 0.4667, 0.4769], ["C", "2i", 0.3456, 0.9018, 0.3957], ["C", "2i", 0.3756, 0.4873, 0.3738], ["C", "2i", 0.3792, 0.9755, 0.0471], ["C", "2i", 0.3887, 0.0935, 0.9849], ["C", "2i", 0.414, 0.4548, 0.7174], ["C", "2i", 0.4185, 0.8656, 0.5164], ["C", "2i", 0.4285, 0.0375, 0.3802], ["C", "2i", 0.4575, 0.4789, 0.6044], ["C", "2i", 0.4896, 0.8821, 0.0624], ["O", "2i", 0.0939, 0.6914, 0.3065], ["O", "2i", 0.1518, 0.5218, 0.9995], ["O", "2i", 0.1364, 0.8288, 0.1719], ["O", "2i", 0.1947, 0.2039, 0.0424], ["O", "2i", 0.2419, 0.2499, 0.8692], ["O", "2i", 0.2612, 0.4475, 0.6938], ["O", "2i", 0.4773, 0.5565, 0.1781], ["N", "2i", 0.0199, 0.7274, 0.8389], ["N", "2i", 0.0445, 0.8349, 0.6895], ["N", "2i", 0.1064, 0.6502, 0.7826], ["H", "2i", 0.0831, 0.0779, 0.1934], ["H", "2i", 0.1791, 0.6793, 0.6284], ["H", "2i", 0.204, 0.4444, 0.4607], ["H", "2i", 0.2455, 0.1787, 0.5051], ["H", "2i", 0.2669, 0.5489, 0.0712], ["H", "2i", 0.2855, 0.0382, 0.6794], ["H", "2i", 0.2799, 0.4799, 0.2758], ["H", "2i", 0.2829, 0.9556, 0.0813], ["H", "2i", 0.3542, 0.7604, 0.5279], ["H", "2i", 0.3726, 0.0676, 0.2873], ["H", "2i", 0.4824, 0.7884, 0.109]], "relaxed_in": "r²SCAN+rVV10", "starting_structure": "a measured one from the Crystallography Open Database"}, "values": {"band_gap_eV": 4.17, "gap_type": "indirect, but nearly direct", "valence_top_at": "Γ", "conduction_bottom_at": "zone-boundary point k = (0, 0.5, −0.5)", "least_direct_gap_eV": 4.18, "least_direct_gap_at": "zone-boundary point k = (0, 0, 0.5)", "band_gap_with_spin_orbit_eV": 4.17}, "ground_state": {"method": "r²SCAN+rVV10", "program": "dft", "energy_above_hull_meV_per_atom": 201, "band_gap_eV": 3.09, "magnetic_order": "none"}, "notes_on_the_results": {"notes": ["Spin–orbit coupling doesn't change the gap in r²SCAN on this structure, and so is taken not to change HSE06's."]}, "run_times": {"this_property": ["HSE06 single point with band energies (80 atoms, 8 k-points, bands at 4 k-points): 35 s on 32 vCPUs (AMD EPYC).", "r²SCAN single point, 2 runs (80 atoms): 10 s (12 k-points) and 27 s (60 k-points) on 16 vCPUs (AMD EPYC).", "r²SCAN single point with band energies, 2 runs (80 atoms, 12 k-points): 18 s (bands at 29 k-points) and 33 s (bands at 67 k-points) on 16 vCPUs (AMD EPYC).", "r²SCAN+SOC single point with band energies (80 atoms, 12 k-points, with a search for the band edges over many further k-points): 53 s on 16 vCPUs (AMD EPYC).", "Together these used 56 vCPU-minutes.", "Of these, the runs added for a study of the band edges with spin–orbit coupling (methods run: r²SCAN, r²SCAN+SOC) used 38 vCPU-minutes.", "A calculation may also rest on runs that weren't added for it."]}}